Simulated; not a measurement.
{"formula": "Ac2MgVO6", "space_group": "R-3", "property": "electric field gradients and quadrupole couplings", "method": {"name": "r²SCAN+U (U = 1 eV on V)", "program": "dft", "known_error": "In our tests on 74 crystals, none a known magnet or with a U, 83 quadrupole couplings lay typically 10% from the measured ones, but small ones can be far off, and in four salts with nearly degenerate d orbitals Fe's Mössbauer splittings were mostly 1.6 to 3 times too large."}, "notes": ["The gradients are for atoms at rest. Vzz is the tensor's principal value of largest size. A coupling is the size of eQVzz/h, for the isotope's tabulated quadrupole moment Q (Stone, IAEA, INDC(NDS)-0833, 2021).", "We haven't compared a gradient at Ac with measurement, so the known error doesn't cover it.", "The gradients are those of the magnetic state, whose order, uneven filling of the orbitals or slight distortion can give a site a gradient or an asymmetry that the structure's symmetry forbids. Where it makes a site's atoms differ, the largest is given. An NQR line leaves out the hyperfine field of that order, which would split it.", "The values leave out spin–orbit coupling.", "The remaining notes are on the crystal's structure and ground state.", "r²SCAN+U can choose the wrong magnetic order, or give one to a crystal that really has none.", "A U can give moments to a compound with one d electron that really has none, as it does the metal SrVO₃, and VO₂, whose ions really pair."], "caution": "The crystal's structure or ground state is in some doubt; see the notes after the results.", "structure": {"cell": {"a": 5.641, "c": 13.565}, "sites": [["Mg", "3a", 0, 0, 0], ["Ac", "6c", 0, 0, 0.2503], ["V", "3b", 0, 0, 0.5], ["O", "18f", 0.0092, 0.4641, 0.247]], "relaxed_in": "r²SCAN+U (U = 1 eV on V)", "starting_structure": "a calculated one, made by putting other elements into a structure from the Materials Project or the Crystallography Open Database and relaxing it with the learned potential PET-OMat"}, "values": {"sites": {"Mg": {"Vzz_1e21_V_per_m2": 0.189, "asymmetry": 0.0, "isotope": "25Mg", "quadrupole_coupling_size_MHz": 0.909, "highest_NQR_line_MHz": 0.273}, "Ac": {"Vzz_1e21_V_per_m2": 2.31, "asymmetry": 0.0}, "V": {"Vzz_1e21_V_per_m2": -10.0, "asymmetry": 0.0, "Vzz_axis": "along c", "isotope": "51V", "quadrupole_coupling_size_MHz": 12.6, "highest_NQR_line_MHz": 2.7}, "O": {"Vzz_1e21_V_per_m2": 1.32, "asymmetry": 0.66, "isotope": "17O", "quadrupole_coupling_size_MHz": 0.815, "highest_NQR_line_MHz": 0.228}}}, "ground_state": {"method": "r²SCAN+U", "program": "dft", "energy_above_hull_meV_per_atom": 0, "magnetic_order": "ferromagnetic"}, "notes_on_the_results": {"notes": ["By Löwdin's projections, V's d orbitals hold 3.14 electrons, and dxy + dx²−y² − (dxz + dyz)/2 − dz² is −0.63, with z along the axis of Vzz. These counts move charge from anions to cations, so they compare only between sites with like neighbours, and to about 0.03 electron. A positive imbalance makes Vzz more positive, but uneven p orbitals, which aren't counted, often outweigh it.", "The remaining notes are on the crystal's structure and ground state.", "The electrons with a U may settle in several states, and this is the lowest that a search found in this cell."]}, "run_times": {"this_property": ["r²SCAN+U single point with electric field gradients (10 atoms, 8×8×8 k-mesh, spin-polarised): 27 s on 16 vCPUs (Intel Xeon).", "r²SCAN+U single point (10 atoms, 8×8×8 k-mesh, spin-polarised): 23 s on 16 vCPUs (Intel Xeon).", "Together these used 13 vCPU-minutes."]}}